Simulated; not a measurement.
{"formula": "C6H2Ag2N2O4", "space_group": "P4_3", "property": "Bader charges", "method": {"name": "r²SCAN+rVV10, with Bader's analysis of the density", "program": "our DFT code", "known_error": "In our tests on over 100 crystals, our DFT code's and VASP's mean charges of an element differed by 0.01 e in the median, and by about 0.3 e at most, in perchlorates, where our DFT code's match a calculation with all the electrons."}, "notes": ["Sites are numbered by element in the order of the structure's list, and are given only where an element's atoms differ by 0.05 e or more.", "A Bader charge is not an oxidation state: in a salt it's usually smaller, and in an alloy it also counts how the atoms share the space.", "Our own script averages the atoms' charges, and gives any maximum of the density on a bond between two like atoms of a non-metal or metalloid to those atoms.", "The remaining notes are on the crystal's structure and ground state.", "r²SCAN+rVV10 puts Cu's and Ag's filled d levels too high, so such a compound's gap is typically 0.6 to 1.1 eV too narrow, and can close."], "caution": "The crystal's structure or ground state is in some doubt; see the notes after the results.", "structure": {"cell": {"a": 7.68, "c": 11.314}, "sites": [["Ag", "4a", 0.056, 0.0783, 0], ["Ag", "4a", 0.3877, 0.4153, 0.069], ["C", "4a", 0.0928, 0.3782, 0.2362], ["C", "4a", 0.0902, 0.6757, 0.7661], ["C", "4a", 0.1159, 0.3032, 0.5146], ["C", "4a", 0.164, 0.3688, 0.8401], ["C", "4a", 0.2124, 0.551, 0.8016], ["C", "4a", 0.2434, 0.4276, 0.5343], ["O", "4a", 0.1254, 0.3571, 0.9488], ["O", "4a", 0.1307, 0.5339, 0.2562], ["O", "4a", 0.1756, 0.2476, 0.7679], ["O", "4a", 0.1911, 0.2651, 0.1902], ["N", "4a", 0.1363, 0.8422, 0.7512], ["N", "4a", 0.3823, 0.5913, 0.8048], ["H", "4a", -0.0201, 0.3387, 0.5086], ["H", "4a", 0.212, 0.5651, 0.5328]], "relaxed_in": "r²SCAN+rVV10", "starting_structure": "a measured one from the Crystallography Open Database"}, "values": {"mean_charges_e": {"Ag": 0.69, "C": 0.97, "O": -1.23, "N": -1.28, "H": 0.15}, "charges_of_unlike_sites_e": {"C1": 1.76, "C2": 0.57, "C3": 0.58, "C4": 1.81, "C5": 0.55, "C6": 0.53}, "mean_basin_volumes_Å3": {"Ag": 18.7, "C": 6.7, "O": 14.0, "N": 11.9, "H": 4.7}}, "ground_state": {"method": "r²SCAN+rVV10", "program": "our DFT code", "energy_above_hull_meV_per_atom": 264, "magnetic_order": "none"}, "notes_on_the_results": {"notes": ["The remaining notes are on the crystal's structure and ground state.", "Its volume ends 5% smaller than in the measured structure from which it began."]}, "run_times": {"this_property": ["Our DFT code, r²SCAN+rVV10 single point with Bader charges (64 atoms, 64 k-points): 52 s on 16 vCPUs (AMD EPYC)."]}}